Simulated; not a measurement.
{"formula": "K3AgCu2F9", "space_group": "P-1", "property": "magnetic ground state among collinear orders", "method": {"name": "r²SCAN+U (U = 3 eV on Cu)", "program": "dft", "known_error": "It can choose the wrong order, or give one to a crystal that really has none, and on three antiferromagnets of divalent Cu in our tests, r²SCAN with a U made the strongest coupling 1.3 to 1.9 times the measured one. Its competing phases and elements may have used any of our builds. Put on one zero, their energies agreed within 0.13 meV per atom in nine of ten, but about one magnetic run in fifty ended in another state."}, "notes": ["The moments are spins alone, and a site's is that within a sphere whose radius is about 0.4 of its atom's shortest bond.", "A label such as F3 counts that element's sites, in the structure's order.", "Where Cu is beyond divalent, the gap and the moments can be false: r²SCAN with a U gave both to LaCuO₃, whose films are paramagnetic metals (Wang et al., arXiv:2504.07369, 2025).", "With a U, an order of the d orbitals can distort a crystal far more than it really does."], "caution": "Some of these results are doubtful; see the notes after them.", "structure": {"cell": {"a": 5.752, "b": 5.847, "c": 7.214, "alpha": 89.11, "beta": 89.45, "gamma": 60.76}, "sites": [["K", "1a", 0, 0, 0], ["K", "2i", 0.3475, 0.3245, 0.673], ["Ag", "1b", 0, 0, 0.5], ["Cu", "2i", 0.317, 0.3437, 0.1558], ["F", "1c", 0, 0.5, 0], ["F", "1d", 0.5, 0, 0], ["F", "1e", 0.5, 0.5, 0], ["F", "2i", 0.1332, 0.198, 0.3142], ["F", "2i", 0.1367, 0.6871, 0.3138], ["F", "2i", 0.4009, 0.7944, 0.6769]], "relaxed_in": "r²SCAN+U (U = 3 eV on Cu)", "starting_structure": "a calculated one from the Alexandria database"}, "values": {"magnetic_order": "antiferromagnetic", "kind_of_order_is_decided_in_this_method": true, "net_moment_μB_per_formula_unit": 0.0, "site_moments_μB": {"Ag": [0.48, -0.48], "Cu": [0.8, -0.8], "F3": [0.05, -0.05], "F5": [0.1, -0.1], "F6": [0.07, -0.07], "F4": [0.04, -0.04]}, "list_of_orders": [{"order": "the ground state's order (spins opposed in all of the Cu–Cu pairs at 3.91 Å, half at 4.12 Å, half of the Ag–Cu pairs at 4.15 Å and none at 4.24 Å)", "energy_meV_per_magnetic_atom": -29}, {"order": "spins opposed in all of the Cu–Cu pairs at 3.91 Å, half at 4.12 Å, half of the Ag–Cu pairs at 4.15 Å and all at 4.24 Å", "energy_meV_per_magnetic_atom": -24}, {"order": "spins opposed in none of the Cu–Cu pairs at 3.91 Å, half at 4.12 Å, half of the Ag–Cu pairs at 4.15 Å and none at 4.24 Å", "energy_meV_per_magnetic_atom": -15.8}, {"order": "parallel spins", "energy_meV_per_magnetic_atom": 0}, {"order": "Ag opposed to Cu (spins opposed in none of the Cu–Cu pairs at 3.91 Å, none at 4.12 Å, all of the Ag–Cu pairs at 4.15 Å and all at 4.24 Å)", "energy_meV_per_magnetic_atom": 1.7}]}, "ground_state": {"method": "r²SCAN+U", "program": "dft", "energy_above_hull_meV_per_atom": 20}, "notes_on_the_results": {"notes": ["By their coarse meshes of k-points, the list's energies can be several meV off.", "The crystal's relaxation began in space group P-3m1 with 15 atoms in the primitive cell, and didn't keep that symmetry.", "Spins are opposed in all of the Cu–Cu pairs at 3.90 Å and in none at 4.05 Å. The spins form (110) layers 1.7 Å apart, three up and three down. The pairs that F bridges at over 140° are Cu–F–Cu at 3.90 to 4.19 Å (180°), 2/3 opposed; and Ag–F–Cu at 4.11 to 4.24 Å (171 to 172°), 1/3 opposed.", "This is the lowest state found from 14 collinear starts. The list's distances and energies, per Ag or Cu atom, are from rougher runs with fewer k-points, on the structure relaxed from parallel spins. With the two compared states relaxed and with the full k-points, this state lies 33 meV per Ag or Cu atom below parallel spins. The list leaves out further states, from −14.2 up. In the list, the state at +1.7 is a metal.", "The electrons with a U may settle in several states, and this is the lowest that a search found in this cell. The orbitals with a U have less symmetry than the starting structure, and the atoms were free to follow. A run that starts from free atoms' orbitals, with high parallel spins, ends instead in a metal. That lies 12 meV per atom above the lowest state that a search of the orbitals finds, with both on a starting guess that a learned potential had relaxed and DFT hadn't.", "The crystal has moments on Ag, which has no U, and in our tests on such compounds the gap in r²SCAN+U was typically a third of HSE06's."]}}